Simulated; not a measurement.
{"formula": "Bi4Si3O12", "space_group": "I-43d", "property": "relaxed structure and ground state", "method": {"name": "r²SCAN+rVV10", "program": "dft", "spin_orbit_shift_from": {"band gap": "r²SCAN+rVV10+SOC", "formation energy": "r²SCAN+rVV10+SOC"}, "in_general": "The crystal is relaxed with density functional theory in a plane-wave PAW code, using r²SCAN+rVV10, with spin. That is r²SCAN, a meta-GGA functional, with the nonlocal rVV10 term for dispersion forces. DFT starts from a learned potential's guess (PET-MAD or PET-OMat) where that lies near the starting structure, and from the starting structure too where the guess goes far. A few collinear magnetic orders are tried wherever a moment survives, and the relaxation keeps the starting symmetry unless such an order lowers it. All this is at 0 K, for perfectly ordered crystals, without zero-point energy, spin–orbit coupling or a Hubbard U.", "caveats": ["The edges weren't searched for, so the gap with spin–orbit coupling may be narrower."]}, "values": {"volume_Å3_per_atom": 14.14, "density_g_per_cm3": 6.87, "formation_energy_eV_per_atom": -2.229, "cohesive_energy_eV_per_atom": 5.32, "band_gap_eV": 4.55, "least_direct_gap_eV": 4.59, "formation_energy_with_spin_orbit_eV_per_atom": -2.124, "band_gap_with_spin_orbit_eV": 3.93, "magnetic_order": "none"}, "structure": {"cell": {"a": 10.243}, "sites": [["Bi", "16c", 0.0816, 0.0816, 0.0816], ["Si", "12a", 0.375, 0, 0.25], ["O", "48e", 0.0375, 0.1187, 0.6903]], "relaxed_in": "r²SCAN+rVV10", "starting_structure": "a measured one from the Crystallography Open Database", "before_relaxation": {"space_group": "I-43d", "cell": {"a": 10.287}, "sites": [["Bi", "16c", 0.0849, 0.0849, 0.0849], ["Si", "12a", 0.375, 0, 0.25], ["O", "48e", 0.0389, 0.119, 0.691]]}}, "measured": ["Measured at an unlisted temperature: a = 10.287 Å (Zeitschrift für Kristallographie 212, 48, 1997; COD 9011510). The relaxed volume is 1.3% smaller. In the measured cell, the relaxed fractional coordinates put every atom within 0.06 Å of its measured place."], "notes_on_the_results": {"notes": ["Relaxed Bi₄Si₃O₁₂: space group I-43d, 38 atoms in the primitive cell, 14.14 Å³ per atom, 6.87 g/cm³", "Neighbours: Bi has 6 O (3 at 2.18 and 3 at 2.57 Å). Si has 4 O at 1.63 Å [SiO₄ tetrahedron]. O has 1 Si at 1.63 Å and 2 Bi at 2.18 and 2.57 Å. The shortest Bi–Si distance is 3.53 Å and Bi–Bi 3.83 Å.", "Formation energy: −2.229 eV per atom, from rhombohedral Bi (space group R-3m), Si (space group Fd-3m) and O₂ molecules.", "Magnetism: no moments survive from a start with parallel spins.", "Band gap (r²SCAN+rVV10): 4.55 eV, indirect, from H to a point near k = (0.6, 0, 0). At their nearest, the two edges' k-points lie 0.25 Å⁻¹ apart. The least direct gap is 4.59 eV, at a point near k = (0.8, 0, 0). Here k is in the reciprocal axes of the conventional cell.", "Band gap in r²SCAN+rVV10, with spin–orbit coupling: 3.93 eV, against 4.55 eV without it. The edges weren't searched for, so the gap with it may be narrower. With it the least direct gap is 3.99 eV.", "In r²SCAN+rVV10 the coupling raises the formation energy by 0.105 eV per atom, to −2.124."]}, "run_times": {"this_calculation": ["The learned potential PET-MAD, first guess at the structure, which DFT may not use (38 atoms): 10 s on 4 vCPUs (AMD EPYC).", "r²SCAN+rVV10 single point, 2 runs (38 atoms): 23 s (3×3×3 k-mesh, spin-polarised) and 23 s (5×5×5 k-mesh) on 16 vCPUs.", "r²SCAN+rVV10 single point (38 atoms, 3×3×3 k-mesh): 34 s on 4 vCPUs (AMD EPYC).", "r²SCAN+rVV10 relaxation (38 atoms, 3×3×3 k-mesh, 6 steps): 74 s on 16 vCPUs (Intel Xeon).", "r²SCAN+rVV10 single point with band energies, 2 runs (38 atoms, 3×3×3 k-mesh): 27 s (bands at 11 k-points) and 44 s (bands at 22 k-points) on 16 vCPUs (Intel Xeon).", "r²SCAN+rVV10+SOC single point with band energies, 2 runs (38 atoms, 3×3×3 k-mesh, bands at 9 k-points): 1.7 to 1.8 min each on 16 vCPUs (AMD EPYC).", "Together these used 1.8 vCPU-hours."]}}